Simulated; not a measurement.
{"series": "Core levels after adsorption of H2S and the thiols, RSH, on bare Ge(100), with buckled dimers (p(2×2))", "what_changes": "the group R", "about": "These values are gathered from the members' own records, and the series may have further members that aren't given here. A pair of members is compared in the methods that have both. The methods disagree on it if two put it in opposite orders, each by more than any stated margin, and it's otherwise too close to tell if one is within that margin. Signs are counted likewise. A percentage is null where the mean size is within the margin. Agreement between methods doesn't show that they're right.", "quantities": [{"quantity": "S 2p3/2 binding energy from the clean face's vacuum level, in eV", "methods_and_checks": ["Plane-wave PAW DFT in VASP 6.6.1, as the difference of total energies with and without a core hole, corrected on a surface for the hole's periodic images. Each functional takes the same structure, which r²SCAN+rVV10 in our DFT code relaxed, mostly from a learned potential's proposal. Each element's binding energies are tied to one measured line, so the functionals' agreement on their size shows little, and it's their changes between members that test them. The runs have a frozen core, and on our test molecules r²SCAN's 2p shifts of Al, Si, P and S were on average 6 to 7% larger than all-electron PySCF's, by up to 0.6 eV, and some metals' were off by as large a share or more. A small shift whose initial- and final-state parts nearly cancel can be off by a larger one. A member with unlike atoms of an element gives the sort that its note names. Unless the quantity names an element, that atom can be of another element from one member to the next, as the one that binds comes first. Outside metals each face has its own zero, its vacuum level, so a change of binding energy between faces includes that of their potentials, and spectra wouldn't show it as it stands. Members can differ in their site and coverage, and their own records have the known errors."], "members": [{"member": "H2S", "note": "2p3/2 of S in H2S, bonded to 2 H, and to Ge of the surface; its own record has a doubt; its sort is unchecked against measurements. Its energy was slow to settle, probably as electrons drifted into a level that the hole pulls down, so every functional's value may include some or all of that transfer.", "HSE06": 169.28}, {"member": "MeSH", "note": "2p3/2 of S in MeSH, bonded to H and C, and to Ge of the surface; its own record has a doubt; its sort is unchecked against measurements. Its energy was slow to settle, probably as electrons drifted into a level that the hole pulls down, so every functional's value may include some or all of that transfer.", "HSE06": 169.08, "PBEsol": 168.92}, {"member": "EtSH", "note": "2p3/2 of S in EtSH, bonded to H and C, and to Ge of the surface; its own record has a doubt; its sort is unchecked against measurements. Its energy was slow to settle, probably as electrons drifted into a level that the hole pulls down, so every functional's value may include some or all of that transfer.", "HSE06": 168.91, "PBEsol": 168.76}, {"member": "BuSH", "note": "2p3/2 of S in BuSH, bonded to H and C, and to Ge of the surface; its own record has a doubt; its sort is unchecked against measurements. Its energy was slow to settle, probably as electrons drifted into a level that the hole pulls down, so every functional's value may include some or all of that transfer.", "HSE06": 169.01, "PBEsol": 168.86}]}, {"quantity": "shift of the named atom's line from the free molecule's, in eV", "methods_and_checks": ["Plane-wave PAW DFT in VASP 6.6.1, as the difference of total energies with and without a core hole, corrected on a surface for the hole's periodic images. Each functional takes the same structure, which r²SCAN+rVV10 in our DFT code relaxed, mostly from a learned potential's proposal. Each element's binding energies are tied to one measured line, so the functionals' agreement on their size shows little, and it's their changes between members that test them. The runs have a frozen core, and on our test molecules r²SCAN's 2p shifts of Al, Si, P and S were on average 6 to 7% larger than all-electron PySCF's, by up to 0.6 eV, and some metals' were off by as large a share or more. A small shift whose initial- and final-state parts nearly cancel can be off by a larger one. A member with unlike atoms of an element gives the sort that its note names. Unless the quantity names an element, that atom can be of another element from one member to the next, as the one that binds comes first. Outside metals each face has its own zero, its vacuum level, so a change of binding energy between faces includes that of their potentials, and spectra wouldn't show it as it stands. Members can differ in their site and coverage, and their own records have the known errors."], "members": [{"member": "H2S", "note": "2p3/2 of S in H2S, bonded to 2 H, and to Ge of the surface; counted from free H2S's S bonded to 2 H; its own record has a doubt; its sort is unchecked against measurements. Its energy was slow to settle, probably as electrons drifted into a level that the hole pulls down, so every functional's value may include some or all of that transfer.", "HSE06": -0.92, "PBEsol": -1.15}, {"member": "MeSH", "note": "2p3/2 of S in MeSH, bonded to H and C, and to Ge of the surface; counted from free MeSH's S bonded to H and C; its own record has a doubt; its sort is unchecked against measurements. Its energy was slow to settle, probably as electrons drifted into a level that the hole pulls down, so every functional's value may include some or all of that transfer.", "HSE06": -0.39, "PBEsol": -0.59}, {"member": "EtSH", "note": "2p3/2 of S in EtSH, bonded to H and C, and to Ge of the surface; counted from free EtSH's S bonded to H and C; its own record has a doubt; its sort is unchecked against measurements. Its energy was slow to settle, probably as electrons drifted into a level that the hole pulls down, so every functional's value may include some or all of that transfer.", "HSE06": -0.28, "PBEsol": -0.46}, {"member": "BuSH", "note": "2p3/2 of S in BuSH, bonded to H and C, and to Ge of the surface; counted from free BuSH's S bonded to H and C; its own record has a doubt; its sort is unchecked against measurements. Its energy was slow to settle, probably as electrons drifted into a level that the hole pulls down, so every functional's value may include some or all of that transfer.", "PBEsol": -0.22}]}, {"quantity": "shift from the substrate's own line, of a surface atom that the species has changed, in eV", "methods_and_checks": ["Plane-wave PAW DFT in VASP 6.6.1, as the difference of total energies with and without a core hole, corrected on a surface for the hole's periodic images. Each functional takes the same structure, which r²SCAN+rVV10 in our DFT code relaxed, mostly from a learned potential's proposal. Each element's binding energies are tied to one measured line, so the functionals' agreement on their size shows little, and it's their changes between members that test them. The runs have a frozen core, and on our test molecules r²SCAN's 2p shifts of Al, Si, P and S were on average 6 to 7% larger than all-electron PySCF's, by up to 0.6 eV, and some metals' were off by as large a share or more. A small shift whose initial- and final-state parts nearly cancel can be off by a larger one. A member with unlike atoms of an element gives the sort that its note names. Unless the quantity names an element, that atom can be of another element from one member to the next, as the one that binds comes first. Outside metals each face has its own zero, its vacuum level, so a change of binding energy between faces includes that of their potentials, and spectra wouldn't show it as it stands. Members can differ in their site and coverage, and their own records have the known errors."], "members": [{"member": "H2S", "note": "3d5/2 of surface Ge bonded to 3 Ge, and to S of the species; its sort is unchecked against measurements", "r²SCAN": 0.36, "HSE06": 0.42, "PBEsol": 0.32}, {"member": "MeSH", "note": "3d5/2 of surface Ge bonded to 3 Ge, and to S of the species; its sort is unchecked against measurements", "r²SCAN": 0.31, "HSE06": 0.36, "PBEsol": 0.28}, {"member": "EtSH", "note": "3d5/2 of surface Ge bonded to 3 Ge, and to S of the species; its sort is unchecked against measurements", "r²SCAN": 0.31, "HSE06": 0.36, "PBEsol": 0.28}, {"member": "BuSH", "note": "3d5/2 of surface Ge bonded to 3 Ge, and to S of the species; its sort is unchecked against measurements", "r²SCAN": 0.32, "HSE06": 0.38}]}, {"quantity": "C 1s binding energy from the clean face's vacuum level, in eV", "methods_and_checks": ["Plane-wave PAW DFT in VASP 6.6.1, as the difference of total energies with and without a core hole, corrected on a surface for the hole's periodic images. Each functional takes the same structure, which r²SCAN+rVV10 in our DFT code relaxed, mostly from a learned potential's proposal. Each element's binding energies are tied to one measured line, so the functionals' agreement on their size shows little, and it's their changes between members that test them. The runs have a frozen core, and on our test molecules r²SCAN's 2p shifts of Al, Si, P and S were on average 6 to 7% larger than all-electron PySCF's, by up to 0.6 eV, and some metals' were off by as large a share or more. A small shift whose initial- and final-state parts nearly cancel can be off by a larger one. A member with unlike atoms of an element gives the sort that its note names. Unless the quantity names an element, that atom can be of another element from one member to the next, as the one that binds comes first. Outside metals each face has its own zero, its vacuum level, so a change of binding energy between faces includes that of their potentials, and spectra wouldn't show it as it stands. Members can differ in their site and coverage, and their own records have the known errors."], "members": [{"member": "MeSH", "note": "1s of C in MeSH, bonded to 3 H and S; its own record has a doubt; its sort is unchecked against measurements. Its energy was slow to settle, probably as electrons drifted into a level that the hole pulls down, so every functional's value may include some or all of that transfer.", "HSE06": 290.56, "PBEsol": 290.39}, {"member": "EtSH", "note": "1s of C in EtSH, bonded to 2 H, C and S; its own record has a doubt; its sort is unchecked against measurements. Its energy was slow to settle, probably as electrons drifted into a level that the hole pulls down, so every functional's value may include some or all of that transfer.", "HSE06": 290.58, "PBEsol": 290.45}, {"member": "BuSH", "note": "1s of C in BuSH, bonded to 2 H, C and S; its own record has a doubt; its sort is unchecked against measurements. Its energy was slow to settle, probably as electrons drifted into a level that the hole pulls down, so every functional's value may include some or all of that transfer.", "HSE06": 290.41, "PBEsol": 290.29}]}]}